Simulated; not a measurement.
{"material": "P4/mmm TiAlN₂(001) [rock salt (100)] on I4₁md NbP(001)", "family": "joints between two conductors", "design": {"substrate": "NbP", "film": "TiAlN2", "fit": 1}, "method": "One abrupt interface between two stoichiometric slabs in vacuum, at 0 K, with the film strained to the substrate. Indices are on the axes of each space group's standard setting. Each crystal was relaxed beforehand in r²SCAN+rVV10 in VASP. The learned potential PET-MAD ranked its faces and endings, and with D3 chose the arrangement, and but for magnetic metals and some other magnets set the film's thinning and inner displacements and each slab's far face, which DFT holds as they are. On earlier builds of our DFT code (PAW, 480 eV, dipole correction), r²SCAN+rVV10 first relaxed up to 6 Å on each side of the interface, and the same atoms of each slab alone, for up to three pairs of endings. The reported pair is the one that then had the highest work of separation less the cost of its two cuts, which is the potential's less what the bare slabs gain in DFT. The (001) of NbP is cut with its metal outermost. Wherever its bare slab's outer plane isn't yet wholly of P, the method starts that slab again with its outer bilayer slid and turned over, so that each Nb lies over an atom of P in the next bilayer, and each P over one of Nb. The film is then joined to the substrate again. PET-MAD, with D3, tries 48 placings of the two relaxed slabs as rigid bodies, and r²SCAN+rVV10 relaxes the best. That cell ends 0.33 J/m² below the first, so it's reported, and its positions from the learned potential are that placing's. In the reported joined cell, NbP's outer plane is wholly of P. The other bare slab is the search's own, and may not be its lowest.", "check_against_measurements": {"summary": "The works were compared with published values for 30 pairs. The 6 pairs of solid elements, whose values rest on estimated surface energies, were 0.27 J/m² off (root mean square), but the 24 of a metal on a carbide, nitride or boride, mostly measured as liquid drops and then raised by 28% (the median by which the solid metals' calculated surface energies exceed their liquids' measured surface tensions), were 1.3 J/m² too high on average, and their differences hardly beat predicting none (1.15 against 1.26 J/m²). The work functions of 41 faces, nearly all of elements, were 0.31 eV off, and 0.11 eV too low on average. Works between other compounds, and the distance, are unchecked. About a fifth of the library was added after this comparison: most of its magnets, ordered alloys and semimetals, every crystal of over 24 atoms, and those with Pr, Nd or a noble gas.", "properties": {"work of separation": {"bar": "missed, with an error in a change of 1.18 J/m², against a bar of 0.45 and 1.44 for predicting no change", "least_change_taken_as_resolved": "1.45 J/m²"}, "contact potential": {"bar": "missed, with an error in a change of 0.41 eV, against a bar of 0.30 and 0.82 for predicting no change", "least_change_taken_as_resolved": "0.45 eV"}}}, "warnings": ["Under this face, TiAlN₂'s ordered cell has planes with unlike shares of Al and Ti, where a random alloy's are alike. So its bare levels and the values belong to this ordering and ending, and needn't be the alloy's.", "TiAlN₂ is a small ordered cell, which stands for a crystal whose mixed atoms are usually disordered.", "Nothing tests how far the two crystals would react in time, or whether this interface could be grown. Other faces, endings or oxygen contents can give very different values."], "caution": "Some of these results are doubtful; see the notes after them.", "substrate": {"formula": "NbP", "space_group": "I4_1md", "lattice_lengths_A": [3.334, 3.334, 11.399], "face": "(001)", "cells_in_the_ending": 1, "outer_planes_before_relaxing": "Nb, P at 0.9 Å, Nb at 2.8 Å", "on_the_relaxed_bare_face": "each element's outermost atom lies at a depth of 0.0 Å for P and 0.9 Å for Nb", "bare_work_function_eV": 4.58}, "film": {"formula": "TiAlN2", "space_group": "P4/mmm", "lattice_lengths_A": [2.923, 2.923, 4.207], "face": "(001)", "cells_in_the_ending": 1, "outer_planes_before_relaxing": "TiN, AlN at 2.1 Å", "on_the_relaxed_bare_face": "each element's outermost atom lies at a depth of 0.0 Å for N, 0.0 Å for Ti and 2.0 Å for Al", "note": "The lattice lengths are the unstrained crystal's, and the bare levels the strained film's.", "bare_work_function_eV": 1.72}, "fit": "5 cells of TiAlN₂(001) on 4 of NbP(001), with [2-10] along [010], in 44.5 Å² and 100 atoms; the film is strained by +2.0% and +2.0% in the plane and −1.1% along its normal", "values": {"work_of_separation_J_per_m2": 1.92, "shortest_distance_across_A": 2.5, "contact_potential_eV": -2.86}, "standard_errors": {}, "definitions": {"work_of_separation_J_per_m2": "The energy to part the interface into two relaxed slabs, with the film still strained.", "shortest_distance_across_A": "The shortest distance between an atom of the substrate and one of the film.", "contact_potential_eV": "The film's work function less the substrate's, on the bare faces that join."}, "search": ["the learned potential PET-MAD, with D3's dispersion, relaxed 32 placings of 2 pairs of endings, and has a work of separation of 2.96 J/m² for the first joined cell, against its own bare slabs", "NbP ends, before relaxing and in one cell of its face, in Nb, P at 0.9 Å, Nb at 2.8 Å", "TiAlN₂ ends, before relaxing and in one cell of its face, in TiN, AlN at 2.1 Å", "TiAlN₂'s indices are on its ordered cell's axes, and its (001) is the (100) face of its parent rock salt"], "other_endings": ["ranked 0.49 J/m² behind, before the first pair was started again, was the pair with TiAlN₂ ending in AlN, TiN at 2.1 Å", "only the first pair of endings was started again, so the others' values aren't given"], "bonding": "shortest distance across 2.50 Å (Ti–P, the film's atom first); contacts within 1.17 times their covalent radii and 0.7 Å of both atoms' shortest: Ti–P 9.0 per nm² at 2.50–2.51 Å, Ti–Nb 2.2 per nm² at 3.26 Å", "structure": {"cell_A": [[6.669, 0.0, 0.0], [0.0, 6.669, 0.0], [0.0, 0.0, 38.4]], "symbols": "P Nb P Nb P Nb P Nb P Nb P Nb P Nb P Nb P Nb P Nb P Nb P Nb P Nb P Nb P Nb P Nb P Nb P Nb P Nb P Nb Al N Ti N Al N Ti N Al N Ti N Al N Ti N Al N Ti N Al N Ti N Al N Ti N Al N Ti N Al N Ti N Al N Ti N Al N Ti N Al N Ti N Al N Ti N Al N Ti N Al N Ti N", "substrate_atoms": 40, "positions_from_the_learned_potential_A": [[1.67, 1.66, 6.61], [3.34, 3.33, 7.5], [0.0, 1.66, 9.43], [1.67, 3.33, 10.4], [0.0, 0.0, 12.29], [1.67, 1.67, 13.23], [1.67, 6.67, 15.13], [3.33, 1.67, 16.02], [3.33, 1.67, 18.73], [1.67, 3.33, 17.86], [1.67, 4.99, 6.61], [3.34, 6.66, 7.5], [0.0, 4.99, 9.43], [1.67, 6.66, 10.4], [0.0, 3.33, 12.29], [1.67, 5.0, 13.23], [1.67, 3.33, 15.13], [3.33, 5.0, 16.02], [6.67, 1.67, 18.73], [5.0, 3.33, 17.86], [5.0, 1.66, 6.61], [0.0, 3.33, 7.5], [3.34, 1.66, 9.43], [5.0, 3.33, 10.4], [3.33, 0.0, 12.29], [5.0, 1.67, 13.23], [5.0, 6.67, 15.13], [0.0, 1.67, 16.02], [3.33, 5.0, 18.73], [5.0, 6.67, 17.86], [5.0, 4.99, 6.61], [0.0, 6.66, 7.5], [3.34, 4.99, 9.43], [5.0, 6.66, 10.4], [3.33, 3.33, 12.29], [5.0, 5.0, 13.23], [5.0, 3.33, 15.13], [0.0, 5.0, 16.02], [6.67, 5.0, 18.73], [1.67, 6.67, 17.86], [4.32, 1.31, 31.7], [3.65, 5.98, 31.79], [3.65, 5.98, 29.66], [4.32, 1.31, 29.65], [4.32, 1.31, 27.6], [3.66, 5.98, 27.6], [3.66, 5.98, 25.54], [4.32, 1.31, 25.54], [4.32, 1.31, 23.48], [3.66, 5.98, 23.47], [3.66, 5.98, 21.47], [4.32, 1.31, 21.44], [5.66, 5.31, 31.7], [4.98, 3.31, 31.79], [4.99, 3.31, 29.66], [5.65, 5.31, 29.65], [5.66, 5.31, 27.6], [4.99, 3.31, 27.6], [4.99, 3.31, 25.54], [5.66, 5.31, 25.54], [5.66, 5.31, 23.48], [4.99, 3.31, 23.47], [4.99, 3.31, 21.47], [5.66, 5.31, 21.44], [1.66, 6.65, 31.7], [0.98, 4.64, 31.79], [0.99, 4.64, 29.66], [1.65, 6.64, 29.65], [1.65, 6.64, 27.6], [0.99, 4.64, 27.6], [0.99, 4.64, 25.54], [1.65, 6.64, 25.54], [1.65, 6.64, 23.48], [0.99, 4.64, 23.47], [0.99, 4.64, 21.47], [1.65, 6.64, 21.44], [2.99, 3.98, 31.7], [2.32, 1.97, 31.79], [2.32, 1.97, 29.66], [2.99, 3.98, 29.65], [2.99, 3.98, 27.6], [2.32, 1.98, 27.6], [2.32, 1.98, 25.54], [2.99, 3.98, 25.54], [2.99, 3.98, 23.48], [2.32, 1.98, 23.47], [2.32, 1.98, 21.47], [2.99, 3.98, 21.44], [0.32, 2.65, 31.7], [6.32, 0.64, 31.79], [6.32, 0.64, 29.66], [0.32, 2.64, 29.65], [0.32, 2.64, 27.6], [6.32, 0.64, 27.6], [6.32, 0.64, 25.54], [0.32, 2.64, 25.54], [0.32, 2.64, 23.48], [6.32, 0.64, 23.47], [6.32, 0.64, 21.47], [0.32, 2.64, 21.44]], "relaxed_positions_A": [[1.67, 1.66, 6.61], [3.34, 3.33, 7.5], [0.0, 1.66, 9.43], [1.67, 3.33, 10.4], [0.0, 0.0, 12.29], [1.67, 1.67, 13.23], [1.67, 6.67, 15.12], [3.32, 1.66, 16.02], [3.36, 1.68, 18.75], [1.67, 3.33, 17.84], [1.67, 4.99, 6.61], [3.34, 6.66, 7.5], [0.0, 4.99, 9.43], [1.67, 6.66, 10.4], [0.0, 3.33, 12.29], [1.67, 5.0, 13.23], [1.67, 3.33, 15.13], [3.33, 5.02, 16.02], [6.66, 1.7, 18.74], [5.0, 3.33, 17.87], [5.0, 1.66, 6.61], [0.0, 3.33, 7.5], [3.34, 1.66, 9.43], [5.0, 3.33, 10.4], [3.33, 0.0, 12.29], [5.0, 1.67, 13.23], [5.0, 6.67, 15.12], [0.0, 1.65, 16.02], [3.34, 4.97, 18.74], [5.0, 6.67, 17.85], [5.0, 4.99, 6.61], [0.0, 6.66, 7.5], [3.34, 4.99, 9.43], [5.0, 6.66, 10.4], [3.33, 3.33, 12.29], [5.0, 5.0, 13.23], [5.0, 3.33, 15.14], [0.01, 5.01, 16.02], [6.64, 4.99, 18.75], [1.67, 6.67, 17.83], [4.33, 1.32, 31.48], [3.65, 5.99, 31.57], [3.66, 5.99, 29.45], [4.33, 1.32, 29.44], [4.33, 1.32, 27.39], [3.66, 5.99, 27.39], [3.65, 5.99, 25.31], [4.33, 1.32, 25.35], [4.31, 1.31, 23.24], [3.64, 6.0, 23.28], [3.7, 6.03, 20.98], [4.36, 1.34, 21.35], [5.66, 5.32, 31.48], [4.99, 3.32, 31.57], [4.99, 3.32, 29.45], [5.66, 5.32, 29.44], [5.66, 5.32, 27.39], [4.99, 3.32, 27.39], [4.99, 3.32, 25.3], [5.66, 5.32, 25.35], [5.67, 5.33, 23.24], [4.99, 3.32, 23.31], [4.99, 3.32, 21.13], [5.63, 5.3, 21.35], [1.66, 6.66, 31.48], [0.99, 4.65, 31.57], [0.99, 4.65, 29.45], [1.66, 6.65, 29.44], [1.66, 6.65, 27.39], [0.99, 4.65, 27.39], [1.0, 4.66, 25.31], [1.66, 6.65, 25.36], [1.66, 6.66, 23.17], [1.0, 4.67, 23.28], [1.03, 4.62, 20.99], [1.66, 6.66, 21.22], [2.99, 3.99, 31.48], [2.32, 1.99, 31.57], [2.32, 1.99, 29.45], [2.99, 3.99, 29.44], [2.99, 3.99, 27.39], [2.33, 1.99, 27.39], [2.32, 1.98, 25.31], [2.99, 3.98, 25.35], [2.98, 4.0, 23.24], [2.31, 1.97, 23.28], [2.29, 2.02, 20.98], [3.01, 3.95, 21.35], [0.33, 2.66, 31.48], [6.32, 0.65, 31.57], [6.33, 0.65, 29.45], [0.32, 2.65, 29.44], [0.33, 2.65, 27.39], [6.33, 0.65, 27.39], [6.34, 0.65, 25.31], [0.33, 2.66, 25.35], [0.34, 2.64, 23.24], [6.34, 0.64, 23.28], [6.29, 0.61, 20.97], [0.31, 2.69, 21.35]], "largest_force_eV_per_A": 0.041}, "notes_on_the_results": {"warnings": ["The joined cell has rearranged, moving an atom of Nb in NbP by 2.0 Å, and another search could end elsewhere.", "Alone, the slab of NbP has rearranged, moving an atom of Nb by 2.0 Å, much as in the joined cell. Its bare levels are that slab's, and the work is measured against it.", "The new slab is one more start, and not a search of the face's reconstructions, and the second joined cell is one more placing. A lower joined cell would have a higher work, and could have another line-up and dipole. The comparison with measurements had each search's own bare slabs and joined cell, so it doesn't test a work that is found this way.", "The pairs of endings were ranked before this one was started again, and another could come first if it were too. The standard errors don't allow for that, or for a tie between endings."]}, "run_times": ["structure search with the learned potential PET-MAD and D3 (100 atoms): 122 s on 16 vCPUs (AMD EPYC).", "r²SCAN+rVV10 relaxation of a slab in our DFT code, 5 runs (40 to 100 atoms): 75 to 402 s each on 16 vCPUs (Intel Xeon).", "r²SCAN+rVV10 single point of a slab in our DFT code, 5 runs (40 to 100 atoms): 56 to 206 s each on 16 vCPUs (Intel Xeon).", "r²SCAN+rVV10 single point of a slab in our DFT code, 2 runs (100 atoms): 186 to 634 s each on 16 vCPUs (Intel Xeon).", "r²SCAN+rVV10 single point of a slab in our DFT code, 3 runs (40 to 60 atoms): 73 to 103 s each on 8 vCPUs (AMD EPYC, Intel Xeon).", "r²SCAN+rVV10 relaxation of a slab in our DFT code (40 atoms): 345 s on 8 vCPUs (Intel Xeon).", "search of a film's placings with the learned potential PET-MAD and D3 (100 atoms): 39 s on 16 vCPUs (Intel Xeon).", "r²SCAN+rVV10 relaxation of a slab in our DFT code (100 atoms): 350 s on 16 vCPUs (AMD EPYC)."]}